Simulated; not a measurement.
{"material": "TiRh₃ on 3C-SiC(110)", "family": "contacts to silicon carbide", "design": {"semiconductor": "3C-SiC", "face": "(110)", "contact": "TiRh3"}, "name": "TiRh₃ on 3C-SiC(110)", "semiconductor": "3C-SiC", "semiconductor_face": "(110)", "contact": "TiRh3", "contact_structure": "relaxed from COD 1537861", "contact_space_group": "Pm-3m", "spin": "none, so any magnetic order is left out", "terminating_element": null, "segregated_element": null, "method": "Periodic cells of alternating semiconductor and contact, each with two interfaces and its own orientation of the contact, which takes the strain. The learned potential PET-MAD chose each cell's endings and arrangement. Our DFT code then relaxed all but the semiconductor's middle in r²SCAN (PAW, 480 eV). A barrier joins r²SCAN's Fermi level to the bulk's HSE06 band edges through the electrostatic potential in that middle, with spin–orbit coupling in the valence edge. It and the interface energy are means of the cell's two interfaces. The interface energy is against the bulk semiconductor and the strained contact, whose strain energy is the learned potential's, at the chemical potentials given, which are in the middle of any range that is left free, and against the pure element for any added atoms. That with no reservoir has each cell at the potentials that favour it least, of those that the two crystals allow. A relaxation has settled once its forces are under 0.12 eV/Å and the next step promises under 0.03 eV, or once they are under 0.35 eV/Å and two steps have gained under 0.03 eV.", "check_against_measurements": {"summary": "This method failed its comparison with measurements on such contacts. Against 8 published barriers of cleanly laid or reacted contacts on bare 6H-SiC, it was 0.39 eV off (root mean square), and 0.18 eV too high on average. Seven more, on oxygen-covered 3C-SiC, were 0.71 eV too low. Over all 15, the difference between two contacts was 0.51 eV off, which is worse than the 0.41 eV of predicting none, and had the right sign in only 12 of 23 pairs that differ by 0.2 eV or more. Most compounds, and interface energies, are unchecked. The calculated gaps are 0.11 to 0.14 eV under the measured ones in Hara's thesis (Kyoto University). So these values are this method's, and aren't known to be a real contact's.", "properties": {}}, "notes": ["every interface is clean and at 0 K; the search lets the outer 3 to 4 Å of each crystal mix, which for a reactive metal can take up most or all of the contact, as that may be only 11 Å thick", "the search is short and can miss the lowest arrangement, and the barriers have no image lowering or band bending", "the k-mesh is shifted to leave out the zone's centre, so states at a band's very edge aren't sampled; a negative barrier means that the Fermi level lies in the band, and its size is rough", "VASP supplied the band edges' small steps from the k-mesh to the true extrema, and the spin–orbit shift"], "caution": "Some of these results are doubtful; see the notes after them.", "electron_barrier_eV": 0.76, "hole_barrier_eV": 1.46, "hse06_band_gap_eV": 2.22, "interface_energy_J_per_m2": 1.58, "interface_energy_with_no_reservoir_J_per_m2": 2.15, "values_are": "means over the cells", "cells_without_a_result": 0, "barrier_standard_error_eV": 0.27, "barrier_standard_error_is": "from the 0.27 eV by which such a contact's cells usually scatter", "chemical_potentials_against_the_elements_eV": {"Si": -0.36, "C": -0.36, "Ti": -1.35, "Rh": -0.45}, "cells": [{"contact_face": "(110)", "contact_strains_percent": [-1.3, -1.3], "area_angstrom2": 40.2, "formula": "C39Rh26Si42Ti10", "electron_barrier_eV": 0.76, "hole_barrier_eV": 1.46, "interface_energy_J_per_m2": 1.58, "rough_electron_barriers_at_the_semiconductors_upper_and_lower_faces_from_the_field_in_its_middle_eV": [0.63, 0.9], "k_mesh": [6, 4, 1], "largest_force_eV_per_angstrom": 0.075, "relaxation_settled": true, "thickest_mixed_layer_angstrom": 2.0, "contact_atoms": 36, "contact_atoms_over_3.6_angstrom_from_the_semiconductors": 17, "structure_from_the_learned_potential": {"lattice_angstrom": [[3.079, 4.354, 0.0], [-6.157, 4.354, 0.0], [3.244, 0.092, 33.914]], "species": ["Rh", "Rh", "Rh", "Rh", "Si", "Ti", "Rh", "Ti", "Rh", "Rh", "Si", "C", "Si", "C", "Si", "Si", "Si", "Si", "C", "C", "C", "C", "C", "Si", "C", "Si", "Si", "Si", "C", "Si", "C", "Si", "C", "Si", "C", "Si", "C", "Si", "C", "Si", "C", "Si", "C", "Si", "C", "Si", "C", "Si", "C", "Si", "C", "Si", "C", "Si", "C", "Si", "C", "Si", "C", "Si", "C", "Si", "C", "Si", "C", "Si", "C", "Si", "C", "Si", "C", "Si", "C", "Si", "C", "Si", "C", "Si", "C", "C", "Si", "C", "Si", "Si", "Si", "C", "C", "Si", "C", "Si", "Ti", "Rh", "Ti", "Rh", "Rh", "Rh", "Rh", "Rh", "Rh", "Ti", "Ti", "Rh", "Rh", "Rh", "Rh", "Ti", "Ti", "Rh", "Rh", "Rh", "Rh", "Rh", "Rh", "Ti", "Ti", "Rh", "Rh"], "cartesian_positions_angstrom": [[-2.408, 4.034, -13.606], [2.285, 3.981, -13.563], [-0.752, 6.182, -13.56], [0.792, 1.77, -13.619], [-2.948, 6.169, -12.836], [-4.668, 4.098, -12.2], [-0.128, 3.876, -12.344], [-1.668, 1.74, -12.06], [-4.258, 6.966, -11.235], [-1.589, 5.705, -10.852], [0.146, 4.324, -10.056], [-1.518, 1.177, -9.988], [-3.12, 4.254, -9.983], [-4.683, 5.276, -10.042], [2.944, 4.322, -9.919], [-1.553, 6.527, -8.556], [-1.526, 2.197, -8.472], [-4.629, 6.488, -8.516], [0.01, 3.264, -8.484], [-3.069, 3.248, -8.425], [-3.104, 7.59, -8.399], [-1.537, 5.44, -6.971], [-1.532, 1.097, -6.924], [0.011, 4.362, -6.946], [-4.629, 5.432, -6.934], [-3.083, 4.361, -6.923], [-0.006, -0.01, -6.9], [-1.538, 6.527, -5.406], [-3.079, 3.268, -5.385], [-4.622, 6.529, -5.395], [-3.08, 7.61, -5.372], [-1.539, 2.181, -5.389], [0.0, 3.272, -5.395], [-3.079, 4.354, -3.848], [-1.539, 5.442, -3.848], [-6.157, 4.354, -3.848], [-4.618, 5.442, -3.848], [0.0, 4.354, -3.848], [-1.539, 1.088, -3.848], [-1.539, 6.531, -2.309], [-3.079, 3.265, -2.309], [-4.618, 6.531, -2.309], [-3.079, 7.619, -2.309], [-1.539, 2.177, -2.309], [0.0, 3.265, -2.309], [-3.079, 4.354, -0.77], [-1.539, 5.442, -0.77], [-6.157, 4.354, -0.77], [-4.618, 5.442, -0.77], [0.0, 4.354, -0.77], [-1.539, 1.088, -0.77], [-1.539, 6.531, 0.77], [-3.079, 3.265, 0.77], [-4.618, 6.531, 0.77], [-3.079, 7.619, 0.77], [-1.539, 2.177, 0.77], [0.0, 3.265, 0.77], [-3.079, 4.354, 2.309], [-1.539, 5.442, 2.309], [-6.157, 4.354, 2.309], [-4.618, 5.442, 2.309], [0.0, 4.354, 2.309], [-1.539, 1.088, 2.309], [-1.539, 6.531, 3.848], [-3.079, 3.265, 3.848], [-4.618, 6.531, 3.848], [-3.079, 7.619, 3.848], [-1.539, 2.177, 3.848], [0.0, 3.265, 3.848], [-3.085, 4.358, 5.385], [-1.539, 5.44, 5.396], [-6.151, 4.358, 5.392], [-4.615, 5.453, 5.398], [-0.0, 4.349, 5.382], [-1.543, 1.081, 5.388], [-1.533, 6.531, 6.93], [-0.013, 3.234, 6.908], [-1.557, 2.167, 6.926], [-3.081, 3.265, 6.923], [-3.064, 7.622, 6.944], [-4.603, 6.534, 6.965], [1.504, 5.395, 8.407], [-0.009, 4.311, 8.428], [0.036, 0.066, 8.447], [-3.102, 4.359, 8.453], [-1.556, 5.43, 8.493], [-4.587, 5.484, 8.495], [-1.556, 6.699, 9.929], [-3.001, 3.21, 9.967], [-1.891, 1.596, 10.18], [-4.616, 6.22, 10.555], [-3.075, 8.286, 10.704], [-1.293, 4.145, 10.768], [-3.739, 4.043, 11.889], [0.869, 4.164, 11.988], [-0.558, 1.915, 12.01], [-2.2, 6.171, 12.077], [-1.443, 4.034, 13.384], [-4.477, 6.245, 13.38], [0.106, 6.241, 13.407], [-2.945, 8.41, 13.521], [-2.183, 6.216, 14.789], [0.874, 4.06, 14.748], [-3.738, 4.055, 14.735], [-0.646, 1.873, 14.764], [-4.508, 6.235, 16.115], [-1.413, 4.052, 16.18], [-2.967, 8.404, 16.137], [0.127, 6.24, 16.092], [-3.745, 4.083, 17.506], [-0.618, 1.867, 17.529], [-2.207, 6.234, 17.515], [0.896, 4.038, 17.522], [-2.946, 8.43, 18.809], [0.097, 6.23, 18.578], [-4.469, 6.254, 18.942], [-1.439, 4.034, 18.918]]}, "structure_relaxed_in_r2scan": {"lattice_angstrom": [[3.079, 4.354, 0.0], [-6.157, 4.354, 0.0], [3.25, 0.115, 33.894]], "species": ["Rh", "Rh", "Rh", "Rh", "Si", "Ti", "Rh", "Ti", "Rh", "Rh", "Si", "C", "Si", "C", "Si", "Si", "Si", "Si", "C", "C", "C", "C", "C", "Si", "C", "Si", "Si", "Si", "C", "Si", "C", "Si", "C", "Si", "C", "Si", "C", "Si", "C", "Si", "C", "Si", "C", "Si", "C", "Si", "C", "Si", "C", "Si", "C", "Si", "C", "Si", "C", "Si", "C", "Si", "C", "Si", "C", "Si", "C", "Si", "C", "Si", "C", "Si", "C", "Si", "C", "Si", "C", "Si", "C", "Si", "C", "Si", "C", "C", "Si", "C", "Si", "Si", "Si", "C", "C", "Si", "C", "Si", "Ti", "Rh", "Ti", "Rh", "Rh", "Rh", "Rh", "Rh", "Rh", "Ti", "Ti", "Rh", "Rh", "Rh", "Rh", "Ti", "Ti", "Rh", "Rh", "Rh", "Rh", "Rh", "Rh", "Ti", "Ti", "Rh", "Rh"], "cartesian_positions_angstrom": [[-2.402, 4.007, -13.579], [2.274, 3.966, -13.586], [-0.741, 6.164, -13.547], [0.768, 1.765, -13.627], [-2.94, 6.155, -12.822], [-4.694, 4.111, -12.199], [-0.124, 3.871, -12.341], [-1.586, 1.68, -12.075], [-4.247, 6.985, -11.245], [-1.553, 5.719, -10.838], [0.138, 4.317, -10.048], [-1.522, 1.174, -9.988], [-3.102, 4.323, -9.952], [-4.683, 5.297, -10.033], [2.952, 4.32, -9.922], [-1.554, 6.528, -8.55], [-1.529, 2.2, -8.468], [-4.632, 6.487, -8.497], [0.01, 3.264, -8.482], [-3.069, 3.255, -8.442], [-3.105, 7.589, -8.398], [-1.537, 5.442, -6.968], [-1.535, 1.099, -6.926], [0.008, 4.364, -6.94], [-4.629, 5.429, -6.928], [-3.08, 4.36, -6.919], [-0.01, -0.007, -6.894], [-1.538, 6.529, -5.404], [-3.079, 3.266, -5.386], [-4.622, 6.529, -5.39], [-3.081, 7.61, -5.371], [-1.539, 2.18, -5.389], [-0.0, 3.27, -5.395], [-3.079, 4.354, -3.848], [-1.539, 5.442, -3.848], [-6.157, 4.354, -3.848], [-4.618, 5.442, -3.848], [0.0, 4.354, -3.848], [-1.539, 1.088, -3.848], [-1.539, 6.531, -2.309], [-3.079, 3.265, -2.309], [-4.618, 6.531, -2.309], [-3.079, 7.619, -2.309], [-1.539, 2.177, -2.309], [0.0, 3.265, -2.309], [-3.079, 4.354, -0.77], [-1.539, 5.442, -0.77], [-6.157, 4.354, -0.77], [-4.618, 5.442, -0.77], [0.0, 4.354, -0.77], [-1.539, 1.088, -0.77], [-1.539, 6.531, 0.77], [-3.079, 3.265, 0.77], [-4.618, 6.531, 0.77], [-3.079, 7.619, 0.77], [-1.539, 2.177, 0.77], [0.0, 3.265, 0.77], [-3.079, 4.354, 2.309], [-1.539, 5.442, 2.309], [-6.157, 4.354, 2.309], [-4.618, 5.442, 2.309], [0.0, 4.354, 2.309], [-1.539, 1.088, 2.309], [-1.539, 6.531, 3.848], [-3.079, 3.265, 3.848], [-4.618, 6.531, 3.848], [-3.079, 7.619, 3.848], [-1.539, 2.177, 3.848], [0.0, 3.265, 3.848], [-3.084, 4.356, 5.386], [-1.537, 5.437, 5.396], [-6.154, 4.357, 5.388], [-4.616, 5.449, 5.4], [-0.002, 4.344, 5.384], [-1.546, 1.079, 5.384], [-1.537, 6.534, 6.926], [-0.018, 3.224, 6.906], [-1.561, 2.162, 6.919], [-3.081, 3.268, 6.927], [-3.07, 7.618, 6.932], [-4.609, 6.529, 6.966], [1.5, 5.382, 8.408], [-0.015, 4.298, 8.424], [0.022, 0.046, 8.443], [-3.103, 4.37, 8.46], [-1.556, 5.446, 8.495], [-4.603, 5.477, 8.518], [-1.554, 6.708, 9.931], [-2.996, 3.22, 9.959], [-1.873, 1.613, 10.169], [-4.602, 6.271, 10.581], [-3.072, 8.322, 10.704], [-1.285, 4.156, 10.734], [-3.688, 4.037, 11.878], [0.86, 4.201, 11.974], [-0.565, 1.929, 12.025], [-2.179, 6.201, 12.09], [-1.436, 4.058, 13.392], [-4.476, 6.256, 13.361], [0.117, 6.254, 13.447], [-2.938, 8.424, 13.531], [-2.194, 6.241, 14.803], [0.879, 4.059, 14.764], [-3.734, 4.074, 14.742], [-0.64, 1.879, 14.761], [-4.504, 6.235, 16.098], [-1.413, 4.06, 16.153], [-2.965, 8.414, 16.151], [0.13, 6.246, 16.083], [-3.737, 4.081, 17.495], [-0.622, 1.888, 17.512], [-2.195, 6.229, 17.506], [0.891, 4.051, 17.518], [-2.947, 8.453, 18.793], [0.107, 6.227, 18.562], [-4.47, 6.27, 18.903], [-1.436, 4.042, 18.921]]}}], "notes_on_the_results": {"notes": ["in its cell the two crystals have mixed, so the interface isn't abrupt: the barrier there is that of the mixed layer found, and not of the contact's own crystal and face, and the interface energy includes the heat of that reaction, as far as this thin cell and short search let it go", "the search could add or remove atoms at the chemical potentials given, as if from a reservoir, and the interface energy includes what that gained; had the two crystals been their only source, with pure elements left over, the same cells would give 2.15 J/m², or less if those elements reacted in turn"]}, "run_times": ["structure search with the learned potential PET-MAD (117 atoms): 744 s on 16 vCPUs (AMD EPYC).", "r²SCAN relaxation in our DFT code (117 atoms): 96 s on 16 vCPUs (Intel Xeon).", "r²SCAN single point in our DFT code (117 atoms): 975 s on 16 vCPUs (Intel Xeon)."]}